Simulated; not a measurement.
{"formula": "MgVBr4", "space_group": "P2/m", "property": "altermagnetism and spin splitting", "method": {"name": "r²SCAN+U+rVV10 (U = 1 eV on V)", "program": "dft", "known_error": "Its classing of a given order agreed with a second analysis for all 137 antiferromagnets in our tests, so it is as sure as the calculated order and structure."}, "notes": ["The remaining notes are on the crystal's structure and ground state.", "In our tests on five chlorides and bromides, the gap in r²SCAN with a U was up to 1.5 eV too narrow.", "r²SCAN+U+rVV10 can choose the wrong magnetic order, or give one to a crystal that really has none."], "values": {"is_altermagnet": false, "largest_spin_moment_within_a_sphere_μB": 2.58}, "structure": {"cell": {"a": 6.603, "b": 3.796, "c": 6.233, "beta": 89.84}, "sites": [["Mg", "1a", 0, 0, 0], ["V", "1e", 0.5, 0.5, 0], ["Br", "2m", 0.3347, 0, 0.76], ["Br", "2n", 0.1683, 0.5, 0.2406]], "relaxed_in": "r²SCAN+U+rVV10 (U = 1 eV on V)", "starting_structure": "a calculated one from the Alexandria database"}, "ground_state": {"method": "r²SCAN+U+rVV10", "program": "dft", "energy_above_hull_meV_per_atom": 0, "magnetic_order": "antiferromagnetic"}, "notes_on_the_results": {"notes": ["In the calculated order, spins are opposed in all of the V–V pairs at 3.80 Å. The real crystal's pattern can be another.", "It isn't an altermagnet, since a translation takes one spin's atoms to the other's, which makes the two spins' bands the same at every k-point. None of the orders that were searched is one."]}}